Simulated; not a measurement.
{"formula": "FrHo5S8", "space_group": "C2/m", "property": "band gap", "method": {"name": "HSE06, without phonons or spin–orbit coupling, but for the values that name the coupling", "program": "our DFT code", "known_error": "In our tests on six semiconductors with 4f electrons in the core, HSE06's gap was narrower than the measured one, mostly an edge of absorption, by 0.35 eV on average and by up to 0.6."}, "notes": ["Real 4f levels can lie within the gap, and absorb light below it.", "Coordinates of k are in the reciprocal axes of the conventional cell.", "The remaining notes are on the crystal's structure and ground state.", "Nearly all the compounds of Fr from which the hull is built are copies of like elements' compounds, so a missing competing phase is likelier than usual.", "Ho is calculated as trivalent, with its 4f electrons held in the core, so their moment and levels are left out. Its PAW file is pslibrary's, regenerated with an added f projector that was set by agreement with VASP.", "The ground state's values with spin–orbit coupling are our DFT code's without it, plus the changes that VASP finds in r²SCAN, since our DFT code can't add it with our PAW files that hold 4f electrons in the core."], "values": {"band_gap_eV": 3.0, "gap_type": "indirect", "valence_top_at": "Γ", "conduction_bottom_at": "zone-boundary point k = (1, 0, 0)", "least_direct_gap_eV": 3.16, "least_direct_gap_at": "zone-boundary point k = (1, 0, 0)", "band_gap_with_spin_orbit_eV": 2.95, "least_direct_gap_with_spin_orbit_eV": 3.12}, "structure": {"cell": {"a": 20.131, "b": 3.953, "c": 9.603, "beta": 103.61}, "sites": [["Fr", "2a", 0, 0, 0], ["Ho", "2d", 0, 0.5, 0.5], ["Ho", "4i", 0.157, 0, 0.4514], ["Ho", "4i", 0.2018, 0, 0.841], ["S", "4i", 0.078, 0, 0.6469], ["S", "4i", 0.2717, 0, 0.3534], ["S", "4i", 0.3296, 0, 0.0038], ["S", "4i", 0.4165, 0, 0.6851]], "relaxed_in": "r²SCAN+rVV10", "starting_structure": "a guess, made by putting other elements into another crystal's structure, with its cell estimated from like compounds, by learned potentials and a fit to DFT's volumes"}, "ground_state": {"method": "r²SCAN+rVV10", "program": "our DFT code", "energy_above_hull_meV_per_atom": 1, "band_gap_eV": 2.46, "band_gap_with_spin_orbit_eV": 2.41, "magnetic_order_without_4f_moments": "none"}, "notes_on_the_results": {"notes": ["The gap with spin–orbit coupling is HSE06's, less the 0.05 eV that the coupling takes from the gap in VASP's r²SCAN on this structure. That is only an estimate. The least direct gap with it is estimated in the same way. The coupling can't be added in our DFT code, since our PAW files with 4f electrons in the core are only scalar-relativistic."]}, "run_times": {"this_property": ["Our DFT code, HSE06 single point with band energies (14 atoms, 36 k-points, bands at 5 k-points): 4.7 min on 32 vCPUs (Intel Xeon)."]}}